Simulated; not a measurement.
{"formula": "LiYW2O8", "space_group": "P2/c", "property": "shifts of the vibrations at Γ with pressure", "method": {"name": "harmonic modes at Γ, from force constants by perturbation theory in r²SCAN, in cells with 2% less and more volume, with the shape and atoms relaxed", "program": "The DFT code, with our own scripts for the modes and their slopes", "known_error": "In our tests on 14 insulators without moments, half of 62 measured slopes, all under 10 cm⁻¹ per GPa, were met within 0.4, and nine in ten within 1.1."}, "notes": ["A Grüneisen parameter is −d ln ν/d ln V, and a slope is that times the frequency over the bulk modulus, both at zero pressure and 0 K.", "Under 50 cm⁻¹ neither a Grüneisen parameter nor a slope counts as a value, since a small error in the forces can change them much.", "In our tests, two codes' Grüneisen parameters differed by up to 0.15 for lines above 170 cm⁻¹, and mostly by up to 0.4 for those from 90 to 150, and none under 90 was compared. For a line near 90 cm⁻¹ that pressure softens fast, they were −5.9 and −4.4.", "Polar modes are taken at their transverse frequencies.", "The cell's angles change too, so the axes' changes needn't add up to the volume's.", "The values leave out spin–orbit coupling.", "The remaining notes are on the crystal's structure and ground state.", "In a wide-gap oxide of Ti, V, Nb, Ta, Mo or W, the gap in r²SCAN is typically 0 to 15% below the measured edge of absorption, by our tests."], "values": {"highest_mode_slope_cm-1_per_GPa": 4.0, "highest_mode_gruneisen_parameter": 0.36, "least_gruneisen_parameter_of_modes_from_50_cm-1": -2.52, "modes": [{"frequency_cm-1": 29, "symmetry": "Bu", "allowed_in": "infrared", "gruneisen_parameter": null, "slope_cm-1_per_GPa": null, "kinetic_energy_and_motion": "W 53%, O 35%; shifts W₂O₈ groups"}, {"frequency_cm-1": 48, "symmetry": "Au", "allowed_in": "infrared", "gruneisen_parameter": null, "slope_cm-1_per_GPa": null, "kinetic_energy_and_motion": "W 66%, O 25%; shifts W₂O₈ groups"}, {"frequency_cm-1": 77, "symmetry": "Bg", "allowed_in": "Raman", "gruneisen_parameter": 0.8, "slope_cm-1_per_GPa": 0.7, "kinetic_energy_and_motion": "W 60%, Y 25%; turns W₂O₈ groups"}, {"frequency_cm-1": 92, "symmetry": "Ag", "allowed_in": "Raman", "gruneisen_parameter": 1.2, "slope_cm-1_per_GPa": 1.3, "kinetic_energy_and_motion": "W 48%, Y 41%"}, {"frequency_cm-1": 110, "symmetry": "Ag", "allowed_in": "Raman", "gruneisen_parameter": -0.4, "slope_cm-1_per_GPa": -0.6, "kinetic_energy_and_motion": "W 67%, Y 18%"}, {"frequency_cm-1": 115, "symmetry": "Au", "allowed_in": "infrared", "gruneisen_parameter": 1.1, "slope_cm-1_per_GPa": 1.6, "kinetic_energy_and_motion": "W 70%, O 22%; shifts W₂O₈ groups"}, {"frequency_cm-1": 123, "symmetry": "Bu", "allowed_in": "infrared", "gruneisen_parameter": -1.4, "slope_cm-1_per_GPa": -2.0, "kinetic_energy_and_motion": "Y 40%, O 31%, W 29%"}, {"frequency_cm-1": 131, "symmetry": "Bg", "allowed_in": "Raman", "gruneisen_parameter": -0.7, "slope_cm-1_per_GPa": -1.0, "kinetic_energy_and_motion": "Y 36%, O 34%, W 29%"}, {"frequency_cm-1": 140, "symmetry": "Bg", "allowed_in": "Raman", "gruneisen_parameter": 1.2, "slope_cm-1_per_GPa": 2.0, "kinetic_energy_and_motion": "W 71%, O 27%; turns W₂O₈ groups"}, {"frequency_cm-1": 147, "symmetry": "Au", "allowed_in": "infrared", "gruneisen_parameter": 1.1, "slope_cm-1_per_GPa": 1.9, "kinetic_energy_and_motion": "Y 56%, W 28%"}, {"frequency_cm-1": 149, "symmetry": "Ag", "allowed_in": "Raman", "gruneisen_parameter": 0.2, "slope_cm-1_per_GPa": 0.4, "kinetic_energy_and_motion": "O 68%, Li 24%"}, {"frequency_cm-1": 154, "symmetry": "Bg", "allowed_in": "Raman", "gruneisen_parameter": 2.8, "slope_cm-1_per_GPa": 5.2, "kinetic_energy_and_motion": "O 55%, Y 26%, W 19%"}, {"frequency_cm-1": 161, "symmetry": "Ag", "allowed_in": "Raman", "gruneisen_parameter": 0.9, "slope_cm-1_per_GPa": 1.7, "kinetic_energy_and_motion": "W 55%, O 25%, Y 18%; turns W₂O₈ groups"}, {"frequency_cm-1": 185, "symmetry": "Bu", "allowed_in": "infrared", "gruneisen_parameter": 2.0, "slope_cm-1_per_GPa": 4.5, "kinetic_energy_and_motion": "Y 67%, O 22%"}, {"frequency_cm-1": 206, "symmetry": "Bg", "allowed_in": "Raman", "gruneisen_parameter": 0.33, "slope_cm-1_per_GPa": 0.8, "kinetic_energy_and_motion": "O 36%, Y 33%, W 30%"}, {"frequency_cm-1": 211, "symmetry": "Au", "allowed_in": "infrared", "gruneisen_parameter": -0.32, "slope_cm-1_per_GPa": -0.8, "kinetic_energy_and_motion": "Li 66%, O 27%"}, {"frequency_cm-1": 213, "symmetry": "Bg", "allowed_in": "Raman", "gruneisen_parameter": 1.25, "slope_cm-1_per_GPa": 3.2, "kinetic_energy_and_motion": "Y 41%, O 40%"}, {"frequency_cm-1": 217, "symmetry": "Ag", "allowed_in": "Raman", "gruneisen_parameter": -0.63, "slope_cm-1_per_GPa": -1.6, "kinetic_energy_and_motion": "O 53%, Li 22%, W 19%"}, {"frequency_cm-1": 224, "symmetry": "Bu", "allowed_in": "infrared", "gruneisen_parameter": -0.27, "slope_cm-1_per_GPa": -0.7, "kinetic_energy_and_motion": "O 78%; bends W₂O₈ groups"}, {"frequency_cm-1": 232, "symmetry": "Au", "allowed_in": "infrared", "gruneisen_parameter": 0.72, "slope_cm-1_per_GPa": 2.0, "kinetic_energy_and_motion": "O 77%; bends W₂O₈ groups"}, {"frequency_cm-1": 233, "symmetry": "Ag", "allowed_in": "Raman", "gruneisen_parameter": 0.11, "slope_cm-1_per_GPa": 0.3, "kinetic_energy_and_motion": "W 64%, O 30%; bends W₂O₈ groups"}, {"frequency_cm-1": 236, "symmetry": "Bg", "allowed_in": "Raman", "gruneisen_parameter": 0.18, "slope_cm-1_per_GPa": 0.5, "kinetic_energy_and_motion": "O 45%, W 35%"}, {"frequency_cm-1": 251, "symmetry": "Bu", "allowed_in": "infrared", "gruneisen_parameter": 0.66, "slope_cm-1_per_GPa": 2.0, "kinetic_energy_and_motion": "O 83%; bends W₂O₈ groups"}, {"frequency_cm-1": 254, "symmetry": "Ag", "allowed_in": "Raman", "gruneisen_parameter": -0.01, "slope_cm-1_per_GPa": 0.0, "kinetic_energy_and_motion": "O 51%, Li 43%"}, {"frequency_cm-1": 257, "symmetry": "Bu", "allowed_in": "infrared", "gruneisen_parameter": 0.28, "slope_cm-1_per_GPa": 0.9, "kinetic_energy_and_motion": "O 70%, Y 15%; bends W₂O₈ groups"}, {"frequency_cm-1": 269, "symmetry": "Au", "allowed_in": "infrared", "gruneisen_parameter": -0.1, "slope_cm-1_per_GPa": -0.3, "kinetic_energy_and_motion": "O 93%; bends W₂O₈ groups"}, {"frequency_cm-1": 279, "symmetry": "Au", "allowed_in": "infrared", "gruneisen_parameter": 0.05, "slope_cm-1_per_GPa": 0.2, "kinetic_energy_and_motion": "O 86%; bends W₂O₈ groups"}, {"frequency_cm-1": 280, "symmetry": "Bg", "allowed_in": "Raman", "gruneisen_parameter": 0.64, "slope_cm-1_per_GPa": 2.2, "kinetic_energy_and_motion": "O 92%; bends W₂O₈ groups"}, {"frequency_cm-1": 284, "symmetry": "Ag", "allowed_in": "Raman", "gruneisen_parameter": 0.97, "slope_cm-1_per_GPa": 3.3, "kinetic_energy_and_motion": "O 88%"}, {"frequency_cm-1": 286, "symmetry": "Bu", "allowed_in": "infrared", "gruneisen_parameter": 1.26, "slope_cm-1_per_GPa": 4.3, "kinetic_energy_and_motion": "O 83%; bends W₂O₈ groups"}, {"frequency_cm-1": 305, "symmetry": "Bg", "allowed_in": "Raman", "gruneisen_parameter": 0.79, "slope_cm-1_per_GPa": 2.9, "kinetic_energy_and_motion": "O 88%; bends W₂O₈ groups"}, {"frequency_cm-1": 312, "symmetry": "Bu", "allowed_in": "infrared", "gruneisen_parameter": 4.35, "slope_cm-1_per_GPa": 16.3, "kinetic_energy_and_motion": "Li 73%, O 17%"}, {"frequency_cm-1": 323, "symmetry": "Ag", "allowed_in": "Raman", "gruneisen_parameter": -0.6, "slope_cm-1_per_GPa": -2.3, "kinetic_energy_and_motion": "O 96%; bends W₂O₈ groups"}, {"frequency_cm-1": 327, "symmetry": "Bu", "allowed_in": "infrared", "gruneisen_parameter": -2.52, "slope_cm-1_per_GPa": -9.9, "kinetic_energy_and_motion": "Li 75%, O 18%"}, {"frequency_cm-1": 328, "symmetry": "Au", "allowed_in": "infrared", "gruneisen_parameter": 0.58, "slope_cm-1_per_GPa": 2.3, "kinetic_energy_and_motion": "O 86%; bends W₂O₈ groups"}, {"frequency_cm-1": 329, "symmetry": "Bg", "allowed_in": "Raman", "gruneisen_parameter": -0.37, "slope_cm-1_per_GPa": -1.4, "kinetic_energy_and_motion": "Li 63%, O 32%"}, {"frequency_cm-1": 341, "symmetry": "Bg", "allowed_in": "Raman", "gruneisen_parameter": 2.06, "slope_cm-1_per_GPa": 8.5, "kinetic_energy_and_motion": "Li 73%, O 24%"}, {"frequency_cm-1": 350, "symmetry": "Au", "allowed_in": "infrared", "gruneisen_parameter": 0.05, "slope_cm-1_per_GPa": 0.2, "kinetic_energy_and_motion": "O 85%, W 15%; bends W₂O₈ groups"}, {"frequency_cm-1": 352, "symmetry": "Bg", "allowed_in": "Raman", "gruneisen_parameter": 0.59, "slope_cm-1_per_GPa": 2.5, "kinetic_energy_and_motion": "O 72%; bends W₂O₈ groups"}, {"frequency_cm-1": 367, "symmetry": "Bu", "allowed_in": "infrared", "gruneisen_parameter": 1.28, "slope_cm-1_per_GPa": 5.7, "kinetic_energy_and_motion": "O 66%, Li 21%; bends W₂O₈ groups"}, {"frequency_cm-1": 369, "symmetry": "Ag", "allowed_in": "Raman", "gruneisen_parameter": 0.88, "slope_cm-1_per_GPa": 3.9, "kinetic_energy_and_motion": "O 94%; bends W₂O₈ groups"}, {"frequency_cm-1": 386, "symmetry": "Bu", "allowed_in": "infrared", "gruneisen_parameter": 0.24, "slope_cm-1_per_GPa": 1.1, "kinetic_energy_and_motion": "O 95%; bends W₂O₈ groups"}, {"frequency_cm-1": 387, "symmetry": "Au", "allowed_in": "infrared", "gruneisen_parameter": 0.36, "slope_cm-1_per_GPa": 1.7, "kinetic_energy_and_motion": "O 97%; bends W₂O₈ groups"}, {"frequency_cm-1": 424, "symmetry": "Ag", "allowed_in": "Raman", "gruneisen_parameter": 1.03, "slope_cm-1_per_GPa": 5.2, "kinetic_energy_and_motion": "O 95%; bends W₂O₈ groups"}, {"frequency_cm-1": 434, "symmetry": "Bu", "allowed_in": "infrared", "gruneisen_parameter": 0.92, "slope_cm-1_per_GPa": 4.8, "kinetic_energy_and_motion": "O 97%; bends W₂O₈ groups"}, {"frequency_cm-1": 443, "symmetry": "Bg", "allowed_in": "Raman", "gruneisen_parameter": 1.08, "slope_cm-1_per_GPa": 5.8, "kinetic_energy_and_motion": "O 69%, Li 17%; bends W₂O₈ groups"}, {"frequency_cm-1": 451, "symmetry": "Au", "allowed_in": "infrared", "gruneisen_parameter": 1.05, "slope_cm-1_per_GPa": 5.7, "kinetic_energy_and_motion": "O 96%; bends W₂O₈ groups"}, {"frequency_cm-1": 462, "symmetry": "Bu", "allowed_in": "infrared", "gruneisen_parameter": 1.14, "slope_cm-1_per_GPa": 6.3, "kinetic_energy_and_motion": "O 92%; stretches W–O"}, {"frequency_cm-1": 482, "symmetry": "Bg", "allowed_in": "Raman", "gruneisen_parameter": 0.39, "slope_cm-1_per_GPa": 2.3, "kinetic_energy_and_motion": "O 96%; bends W₂O₈ groups"}, {"frequency_cm-1": 484, "symmetry": "Ag", "allowed_in": "Raman", "gruneisen_parameter": 0.72, "slope_cm-1_per_GPa": 4.2, "kinetic_energy_and_motion": "O 99%; bends W₂O₈ groups"}, {"frequency_cm-1": 510, "symmetry": "Au", "allowed_in": "infrared", "gruneisen_parameter": 0.75, "slope_cm-1_per_GPa": 4.6, "kinetic_energy_and_motion": "O 97%; stretches W–O"}, {"frequency_cm-1": 551, "symmetry": "Bg", "allowed_in": "Raman", "gruneisen_parameter": 0.72, "slope_cm-1_per_GPa": 4.8, "kinetic_energy_and_motion": "O 100%; stretches W–O antisymmetrically"}, {"frequency_cm-1": 553, "symmetry": "Ag", "allowed_in": "Raman", "gruneisen_parameter": 0.73, "slope_cm-1_per_GPa": 4.9, "kinetic_energy_and_motion": "O 100%; stretches W–O antisymmetrically"}, {"frequency_cm-1": 569, "symmetry": "Bu", "allowed_in": "infrared", "gruneisen_parameter": 1.03, "slope_cm-1_per_GPa": 7.0, "kinetic_energy_and_motion": "O 91%; stretches W–O"}, {"frequency_cm-1": 604, "symmetry": "Au", "allowed_in": "infrared", "gruneisen_parameter": 1.21, "slope_cm-1_per_GPa": 8.8, "kinetic_energy_and_motion": "O 92%; stretches W–O"}, {"frequency_cm-1": 693, "symmetry": "Bg", "allowed_in": "Raman", "gruneisen_parameter": 1.4, "slope_cm-1_per_GPa": 11.7, "kinetic_energy_and_motion": "O 96%; stretches W–O symmetrically"}, {"frequency_cm-1": 694, "symmetry": "Ag", "allowed_in": "Raman", "gruneisen_parameter": 1.34, "slope_cm-1_per_GPa": 11.1, "kinetic_energy_and_motion": "O 98%; stretches W–O symmetrically"}, {"frequency_cm-1": 718, "symmetry": "Bu", "allowed_in": "infrared", "gruneisen_parameter": 0.08, "slope_cm-1_per_GPa": 0.7, "kinetic_energy_and_motion": "O 93%; stretches W–O antisymmetrically"}, {"frequency_cm-1": 722, "symmetry": "Bg", "allowed_in": "Raman", "gruneisen_parameter": -0.1, "slope_cm-1_per_GPa": -0.9, "kinetic_energy_and_motion": "O 94%; stretches W–O antisymmetrically"}, {"frequency_cm-1": 722, "symmetry": "Au", "allowed_in": "infrared", "gruneisen_parameter": -0.12, "slope_cm-1_per_GPa": -1.0, "kinetic_energy_and_motion": "O 93%; stretches W–O antisymmetrically"}, {"frequency_cm-1": 738, "symmetry": "Ag", "allowed_in": "Raman", "gruneisen_parameter": -0.21, "slope_cm-1_per_GPa": -1.8, "kinetic_energy_and_motion": "O 94%; stretches W–O antisymmetrically"}, {"frequency_cm-1": 790, "symmetry": "Ag", "allowed_in": "Raman", "gruneisen_parameter": 0.3, "slope_cm-1_per_GPa": 2.9, "kinetic_energy_and_motion": "O 90%; stretches W–O antisymmetrically"}, {"frequency_cm-1": 790, "symmetry": "Bu", "allowed_in": "infrared", "gruneisen_parameter": 0.5, "slope_cm-1_per_GPa": 4.8, "kinetic_energy_and_motion": "O 89%; stretches W–O antisymmetrically"}, {"frequency_cm-1": 795, "symmetry": "Bg", "allowed_in": "Raman", "gruneisen_parameter": 0.55, "slope_cm-1_per_GPa": 5.3, "kinetic_energy_and_motion": "O 90%; stretches W–O antisymmetrically"}, {"frequency_cm-1": 886, "symmetry": "Au", "allowed_in": "infrared", "gruneisen_parameter": 0.22, "slope_cm-1_per_GPa": 2.4, "kinetic_energy_and_motion": "O 99%; stretches W–O"}, {"frequency_cm-1": 891, "symmetry": "Bu", "allowed_in": "infrared", "gruneisen_parameter": 0.35, "slope_cm-1_per_GPa": 3.8, "kinetic_energy_and_motion": "O 99%; stretches W–O symmetrically"}, {"frequency_cm-1": 907, "symmetry": "Bg", "allowed_in": "Raman", "gruneisen_parameter": 0.3, "slope_cm-1_per_GPa": 3.3, "kinetic_energy_and_motion": "O 96%; stretches W–O"}, {"frequency_cm-1": 919, "symmetry": "Ag", "allowed_in": "Raman", "gruneisen_parameter": 0.29, "slope_cm-1_per_GPa": 3.2, "kinetic_energy_and_motion": "O 96%; stretches W–O"}, {"frequency_cm-1": 920, "symmetry": "Au", "allowed_in": "infrared", "gruneisen_parameter": 0.36, "slope_cm-1_per_GPa": 4.0, "kinetic_energy_and_motion": "O 90%; stretches W–O antisymmetrically"}], "bulk_modulus_GPa": 83, "percent_change_of_axes_for_1_percent_of_volume": {"a": 0.12, "b": 0.75, "c": 0.33}}, "structure": {"cell": {"a": 4.973, "b": 5.891, "c": 10.895, "beta": 113.89}, "sites": [["Li", "2e", 0, 0.2466, 0.25], ["Y", "2f", 0.5, 0.8113, 0.25], ["W", "4g", 0.266, 0.3204, 0.018], ["O", "4g", 0.1489, 0.3923, 0.5954], ["O", "4g", 0.2256, 0.1309, 0.1363], ["O", "4g", 0.2861, 0.1334, 0.893], ["O", "4g", 0.3515, 0.4132, 0.387]], "relaxed_in": "r²SCAN", "starting_structure": "a calculated one from the Materials Project"}, "ground_state": {"method": "r²SCAN", "program": "dft", "energy_above_hull_meV_per_atom": 0, "magnetic_order": "none"}, "notes_on_the_results": {"notes": ["The line at 48 cm⁻¹ moves too unevenly on the two sides to have a single slope. Squeezing and stretching give Grüneisen parameters of −3.73 and −7.07. Any other figure for such a line is the mean of the two sides', and counts as no value.", "A separate calculation of its harmonic spectrum, by frozen waves, found no imaginary mode at its own wavevectors."]}, "run_times": {"this_property": ["r²SCAN relaxation in a fixed cell, 7 runs (24 atoms, 140 k-points): from 27 s (4 steps) to 48 s (7 steps) on 16 vCPUs (AMD EPYC), summing to 3.9 min.", "r²SCAN DFPT Γ-point phonons with their ground state, 3 runs (24 atoms, 36 k-points): 38 to 95 s each on 16 vCPUs (Intel Xeon), summing to 3.4 min.", "Together these used 1.9 vCPU-hours."]}}